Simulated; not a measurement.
{"formula": "KCdMnCl6", "space_group": "C2/c", "property": "Bader charges", "method": {"name": "r²SCAN+U+rVV10 (U = 1.7 eV on Mn), with Bader's analysis of the density", "program": "our DFT code", "known_error": "In our tests on over 100 crystals, our DFT code's and VASP's mean charges of an element differed by 0.01 e in the median, and by about 0.3 e at most, in perchlorates, where our DFT code's match a calculation with all the electrons."}, "notes": ["Sites are numbered by element in the order of the structure's list, and are given only where an element's atoms differ by 0.05 e or more.", "A Bader charge is not an oxidation state: in a salt it's usually smaller, and in an alloy it also counts how the atoms share the space.", "Our own script averages the atoms' charges, and gives any maximum of the density on a bond between two like atoms of a non-metal or metalloid to those atoms.", "The remaining notes are on the crystal's structure and ground state.", "In our tests on five chlorides and bromides, the gap in r²SCAN with a U was up to 1.5 eV too narrow.", "r²SCAN+U+rVV10 can choose the wrong magnetic order, or give one to a crystal that really has none."], "caution": "The crystal's structure or ground state is in some doubt; see the notes after the results.", "structure": {"cell": {"a": 6.814, "b": 10.886, "c": 13.305, "beta": 93.53}, "sites": [["K", "4a", 0, 0, 0], ["Cd", "4e", 0, 0.3178, 0.25], ["Mn", "4e", 0, 0.6673, 0.25], ["Cl", "8f", 0.1301, 0.4866, 0.8547], ["Cl", "8f", 0.1676, 0.1876, 0.8507], ["Cl", "8f", 0.2059, 0.1787, 0.3651]], "relaxed_in": "r²SCAN+U+rVV10 (U = 1.7 eV on Mn)", "starting_structure": "a calculated one from the Alexandria database"}, "values": {"mean_charges_e": {"K": 0.88, "Cd": 1.23, "Mn": 1.62, "Cl": -0.62}, "charges_of_unlike_sites_e": {"Cl1": -0.58, "Cl2": -0.6, "Cl3": -0.68}, "mean_basin_volumes_Å3": {"K": 21.6, "Cd": 16.0, "Mn": 9.6, "Cl": 32.1}}, "ground_state": {"method": "r²SCAN+U+rVV10", "program": "our DFT code", "energy_above_hull_meV_per_atom": 42, "magnetic_order": "ferromagnetic", "kind_of_order_is_decided_in_this_method": false}, "notes_on_the_results": {"notes": ["The basins leave out 3% of the cell, where the density is under 0.001 electrons per bohr³.", "The remaining notes are on the crystal's structure and ground state.", "The crystal's relaxation began in space group P-31c with 18 atoms in the primitive cell, and didn't keep that symmetry.", "The magnetic order is undecided, since the lowest states are too close to rank with confidence.", "The gap depends on the order: in r²SCAN+U+rVV10 and on the same k-points, another state, with opposed spins and no net moment, has a gap that is 0.06 eV wider."]}, "run_times": {"this_property": ["Our DFT code, r²SCAN+U+rVV10 single point with Bader charges (18 atoms, 96 k-points, spin-polarised): 1.7 min on 16 vCPUs (Intel Xeon)."]}}